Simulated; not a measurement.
{"formula": "SrAcCrO4", "space_group": "I4mm", "property": "magnetocrystalline anisotropy and orbital moments", "method": {"name": "r²SCAN with spin–orbit coupling, in the projected form, by second variation", "program": "dft", "known_error": "On insulators with first-row d³ or high-spin d⁵ ions in our tests, it missed the measured anisotropy by up to 0.35 meV per magnetic atom. On eight of those in the DFT code, second variation missed by up to 0.13 meV, which was half of that crystal's measured value, and gave the wrong sign for one with a tiny anisotropy. r²SCAN has no unique form for spins that can tilt. On 60 random magnets with small cells, in the DFT code but with older PAW data and coarser k-meshes, the spin–orbit part in its multicollinear form, which we trust less, differed from the projected form's by a median of 21%, and had the other sign for 6. In the projected form, second variation came within 10% of self-consistent runs for 56 of the 58 of those that had both."}, "notes": ["In the calculated order, spins are opposed in all of the Cr–Cr pairs at 3.91 Å and in none at 5.53 Å. The real crystal's pattern can be another.", "Spin–orbit coupling is added to the collinear state by second variation. In r²SCAN the spin moments within atomic spheres are Cr ±2.31 μB. This calculation leaves out the U, so its moments and gap differ from the ground state's. Without spin–orbit coupling, and on a rough k-mesh, the gap is about 2.3 eV.", "With so heavy an element, second variation can be a third off a self-consistent result.", "The anisotropy is for 0 K, and includes the dipolar energy. We haven't tested the orbital moments against measurements.", "The remaining notes are on the crystal's structure and ground state.", "In our tests on oxides, the gap in r²SCAN with a U missed measured ones by 0.5 eV on average, and was about as often too wide as too narrow.", "r²SCAN+U can choose the wrong magnetic order, or give one to a crystal that really has none."], "caution": "Some of these results are doubtful; see the notes after them.", "structure": {"cell": {"a": 3.908, "c": 12.706}, "sites": [["Sr", "2a", 0, 0, 0], ["Cr", "2a", 0, 0, 0.3661], ["Ac", "2a", 0, 0, 0.7189], ["O", "2a", 0, 0, 0.1982], ["O", "2a", 0, 0, 0.5247], ["O", "4b", 0, 0.5, 0.3591]], "relaxed_in": "r²SCAN+U (U = 1 eV on Cr)", "starting_structure": "a calculated one, made by putting other elements into a structure from the Materials Project or the Crystallography Open Database and relaxing it with the learned potential PET-OMat"}, "values": {"anisotropy_constant_MJ_per_m3": -0.09, "anisotropy_energy_meV_per_magnetic_atom": -0.055, "easy_plane_at_right_angles_to": "c", "direction_is_clear_of_the_known_error": false, "orbital_moments_μB": {"spins along c": {"Cr": -0.02}, "spins along [1 −1 0]": {"Cr": -0.024}}}, "ground_state": {"method": "r²SCAN+U", "program": "dft", "energy_above_hull_meV_per_atom": 0, "magnetic_order": "antiferromagnetic"}, "notes_on_the_results": {"notes": ["The spins come out lying in the plane at right angles to c. Along c they cost 0.055 meV per magnetic atom more, so K = −0.090 MJ/m³. In our tests on insulators semilocal functionals have missed by as much as this K, so which direction is easiest is in some doubt. The order has less symmetry than the crystal, and this is for the domain whose spins are reversed by the shortest step along [1 −1 1] and kept by that along [111].", "In meV per magnetic atom, the energy along [1 −1 0] less that along c is made of −0.067 from spin–orbit coupling in second variation and +0.012 from the dipolar fields between the atoms (without a sample's shape). Half the change in each element's spin–orbit energy is Sr −0.001, Cr −0.038, Ac −0.031, O +0.003. That splits what two elements cause together equally between them, and would add up to the first part if second order were exact.", "Orbital moments are means over a site's atoms, projected on orthogonalised (Löwdin) atomic orbitals, in second variation, and positive where parallel to the atom's spin.", "The dipolar part is summed over the spin density of the run without spin–orbit coupling. It leaves out each atom's field on itself, taking an atom to be all the points that lie nearest to it. With touching spheres as the atoms, it would be +0.016 meV per magnetic atom, in place of +0.012.", "In its projected form, r²SCAN sees the spin density only along the direction that is being tested, so a tilt of the spins away from that direction has no exchange field.", "The finest k-mesh has 384 points, with a smearing of 0.05 eV. The directions are compared by their free energies at that smearing. The PAW data and the cutoff, of 594 eV, are the defaults of the DFT code."]}, "run_times": {"this_property": ["r²SCAN single point (14 atoms, 48 k-points, spin-polarised): 24 s on 4 vCPUs (Intel Xeon).", "NumPy and SciPy, dipolar sum over the spin density: 10 s on 4 vCPUs (Intel Xeon).", "r²SCAN single point with force-theorem magnetic anisotropy, continued from the converged state, 2 runs (14 atoms, 48 k-points, spin-polarised): 60 s and 3.6 min (384-point k-mesh for the non-self-consistent bands) on 4 vCPUs (Intel Xeon).", "Together these used 21 vCPU-minutes."]}}